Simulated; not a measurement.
{"formula": "In(OH)3", "space_group": "R-3", "property": "relaxed structure and ground state", "method": {"name": "PBEsol", "program": "VASP 6.6.1", "in_general": "The crystal is relaxed with density functional theory in VASP, a plane-wave PAW code, using PBEsol, a GGA functional, with spin. DFT starts from a learned potential's guess (PET-MAD or PET-OMat) where that lies near the starting structure, and from the starting structure too where the guess goes far. A few collinear magnetic orders are tried wherever a moment survives, and the relaxation keeps the starting symmetry unless such an order lowers it. All this is at 0 K, for perfectly ordered crystals, without zero-point energy, spin–orbit coupling, a Hubbard U or long-range dispersion forces. VASP gives the energies, forces and stresses, and our own optimiser moves the atoms and the cell, with the stress corrected for the finite cutoff.", "caveats": ["The real crystal is cubic, with each H in one of two places at random. This is an ordered model of it."]}, "structure": {"cell": {"a": 11.224, "c": 6.812}, "sites": [["In", "3a", 0, 0, 0], ["In", "9e", 0.5, 0, 0], ["O", "18f", 0.0034, 0.1643, 0.1733], ["O", "18f", 0.0555, 0.2737, 0.6096], ["H", "18f", 0.0279, 0.6004, 0.6442], ["H", "18f", 0.0799, 0.8813, 0.7366]], "relaxed_in": "PBEsol", "starting_structure": "a calculated one from the Materials Project", "before_relaxation": {"space_group": "R-3", "cell": {"a": 11.299, "c": 6.842}, "sites": [["In", "3a", 0, 0, 0], ["In", "9e", 0.5, 0, 0], ["O", "18f", 0.0059, 0.1628, 0.1761], ["O", "18f", 0.0541, 0.2744, 0.6059], ["H", "18f", 0.0256, 0.6002, 0.6485], ["H", "18f", 0.0758, 0.8808, 0.7379]]}}, "values": {"volume_Å3_per_atom": 8.85, "density_g_per_cm3": 4.45, "formation_energy_eV_per_atom": -1.343, "band_gap_eV": 2.84, "least_direct_gap_eV": 2.96, "magnetic_order": "none"}, "notes_on_the_results": {"notes": ["Relaxed In(OH)₃: space group R-3, 28 atoms in the primitive cell, 8.85 Å³ per atom, 4.45 g/cm³", "Neighbours: In1 has 6 O at 2.17 Å [InO₆ octahedron, angles 87 to 93°]. In2 has 6 O (2 at 2.16, 2 at 2.17 and 2 at 2.19 Å) [InO₆ octahedron, angles 86 to 94°]. O1 has 1 H at 1.02 Å and 2 In at 2.16 and 2.17 Å (In–O–In 132°). O2 has 1 H at 1.01 Å and 2 In at 2.17 and 2.19 Å (In–O–In 130°). H1 has 1 O at 1.01 Å, and faces 1 O at 1.74 Å (O–H···O 174°). H2 has 1 O at 1.02 Å, and faces 1 O at 1.60 Å (O–H···O 173°). The shortest In–In distance is 3.96 Å.", "Formation energy: −1.343 eV per atom, from tetragonal In (space group I4/mmm), O₂ molecules and H₂ molecules.", "Magnetism: no moments survive from a start with parallel spins.", "Band gap (PBEsol): 2.84 eV, indirect, from the zone-boundary point k = (0, 1, 0.5) to Γ. The least direct gap is 2.96 eV, at Γ. Here k is in the reciprocal axes of the conventional cell."]}, "run_times": {"this_calculation": ["The learned potential PET-MAD, first guess at the structure, which DFT may not use (28 atoms): 15 s on 4 vCPUs (AMD EPYC).", "VASP, PBEsol single point, 2 runs (28 atoms): 36 s (3×3×3 k-mesh, spin-polarised, light settings) and 89 s (5×5×5 k-mesh) on 32 vCPUs (AMD EPYC).", "The learned potential PET-OMat, finite-difference Hessian to precondition DFT's relaxation (28 atoms): 11 s on 4 vCPUs (Intel Xeon).", "VASP, PBEsol relaxation (28 atoms, 3×3×3 k-mesh, 4 steps): 2.1 min on 32 vCPUs (AMD EPYC).", "VASP, PBEsol single point with band energies (28 atoms, 32 k-points, bands at 47 k-points): 1.8 min on 32 vCPUs (AMD EPYC).", "Together these used 3.2 vCPU-hours."]}}